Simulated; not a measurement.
{"formula": "C6H10N4", "space_group": "P2_1/c", "property": "relaxed structure and formation energy", "method": {"name": "r²SCAN+rVV10", "program": "dft", "known_error": "On molecular and organic crystals with hydrogen in our tests, none with a Hubbard U, it put 14 formation energies 0.1 eV per atom below their measured enthalpies, and made volumes 5% too small, on average. Its competing phases and elements may have used any of our builds. Put on one zero, their energies agreed within 0.13 meV per atom in nine of ten, but about one magnetic run in fifty ended in another state."}, "notes": ["The hull is built from a list of measured and predicted phases of these elements, in the same method. Most of those were relaxed by a learned potential and then loosely by DFT, which in a few left the potential's cell as it was.", "The formation energy leaves out zero-point energy, which matters with so much hydrogen, and in our tests those of compounds rich in N–H bonds lay 0.06 to 0.19 eV per atom below their measured enthalpies.", "The cohesive energy is relative to free atoms, and not to free molecules.", "An organic compound can lie far above the hull and still keep, since its bonds change only over high barriers.", "The groups are judged by their atoms' distances, and leave out bonds to metals.", "A label such as C1 counts that element's sites, in the structure's order.", "The formation energy is relative to graphite, H₂ molecules and N₂ molecules.", "Our list of phases has no other structure of this formula, so none was compared.", "In a crystal of molecules, the gap in r²SCAN+rVV10 was typically 35 to 45% narrower than by G₀W₀ in our tests."], "values": {"formation_energy_eV_per_atom": -0.143, "energy_above_hull_meV_per_atom": 104, "cohesive_energy_eV_per_atom": 4.58, "band_gap_eV": 3.06, "gap_is_direct": false, "least_direct_gap_eV": 3.26, "density_g_per_cm3": 1.53, "volume_Å3_per_atom": 7.49, "magnetic_order": "none", "covalent_groups_of_non_metals_per_formula_unit": {"C6H10N4": 1}, "dimensions_of_bonding": 0, "is_polar": false, "nearest_neighbours_Å": {"H–N": 1.02, "C–H": 1.08, "C–C": 1.39}, "neighbours": {"C1": "1 H at 1.08 Å and 2 C at 1.39 Å (C–C–C 122°)", "C2 and C3": "2 C at 1.39 to 1.40 Å and 1 N at 1.41 Å", "H1": "1 C at 1.08 Å", "H2 and H4": "1 N at 1.02 Å, facing 1 N at 2.27 to 2.37 Å (N–H···N 157 to 160°)", "H3": "1 N at 1.02 Å, facing 1 N at 2.59 Å (N–H···N 157°)", "H5": "1 N at 1.02 Å, facing 1 N at 2.19 Å (N–H···N 164°)", "N1 and N2": "2 H at 1.02 Å (109 to 110° apart) and 1 C at 1.41 Å"}, "lowest_mixture_of_other_formulas": [{"formula": "NH3", "space_group": "P2_13", "share_of_atoms": 0.6, "formation_energy_eV_per_atom": -0.365, "structure_is_from": "the Materials Project"}, {"formula": "C", "share_of_atoms": 0.275}, {"formula": "C3H6N6", "space_group": "P2_1/c", "share_of_atoms": 0.125, "formation_energy_eV_per_atom": -0.23}], "energy_above_that_mixture_meV_per_atom": 104}, "measured": ["Measured at 150 K: a = 7.769 Å, b = 5.503 Å, c = 7.469 Å and β = 101.06° (Sosoe et al., The Journal of Organic Chemistry, 2023; COD 4039025). The relaxed volume is 4.3% smaller. In the measured cell, the relaxed fractional coordinates put every atom but H within 0.05 Å of its measured place, and every H within 0.18 Å. A measured place of H is often rough, above all where it was found with X-rays, which hardly see H and put it too near the atom that it is bonded to.", "Measured: volume 8.27 Å³/atom (163 K, diffraction).", "Measured: volume 7.84 Å³/atom (150 K, diffraction)."], "structure": {"cell": {"a": 7.693, "b": 5.4, "c": 7.355, "beta": 101.14}, "sites": [["C", "4e", 0.0021, 0.2166, 0.0988], ["C", "4e", 0.1599, 0.6192, 0.4891], ["C", "4e", 0.1621, 0.1013, 0.0901], ["H", "4e", 0.0039, 0.1126, 0.6767], ["H", "4e", 0.3046, 0.5998, 0.908], ["H", "4e", 0.3123, 0.1299, 0.7349], ["H", "4e", 0.408, 0.7479, 0.5926], ["H", "4e", 0.4259, 0.1809, 0.1218], ["N", "4e", 0.3218, 0.7307, 0.4697], ["N", "4e", 0.3239, 0.1934, 0.1915]], "relaxed_in": "r²SCAN+rVV10", "before_relaxation": {"source": "a measured one from the Crystallography Open Database", "space_group": "P2_1/c", "cell": {"a": 7.769, "b": 5.503, "c": 7.469, "beta": 101.06}, "sites": [["C", "4e", 0.0021, 0.2114, 0.0991], ["C", "4e", 0.1579, 0.617, 0.4887], ["C", "4e", 0.1601, 0.0977, 0.0896], ["H", "4e", 0.004, 0.14, 0.667], ["H", "4e", 0.306, 0.63, 0.915], ["H", "4e", 0.312, 0.158, 0.734], ["H", "4e", 0.394, 0.743, 0.575], ["H", "4e", 0.407, 0.181, 0.131], ["N", "4e", 0.3196, 0.7265, 0.4696], ["N", "4e", 0.3216, 0.1867, 0.1919]]}}, "notes_on_the_results": {"notes": ["DFT reaches this structure both by itself and after a learned potential has taken the relaxation's first steps. No distortion of lower symmetry was looked for, except any that an order of spins or orbitals brings, so the crystal may be unstable against one.", "The strongest bonds, judged by their lengths, form separate C₆H₁₀N₄ groups, and the shortest contact between those is H–N at 2.19 Å. Between atoms other than H it is N–N at 3.18 Å.", "The relaxed crystal is itself among the listed phases, and the Materials Project or the COD lists a sample in its space group.", "No moments survive from a start with parallel spins.", "The band gap is indirect, from the zone-boundary point k = (0.5, 0, 0) to a point near k = (0.5, 0.42, 0). The least direct gap lies at a point near k = (0.5, 0.35, 0). Here k is in the reciprocal axes of the conventional cell."]}, "run_times": {"relaxation_and_ground_state": ["The learned potential PET-MAD, first guess at the structure, which DFT may not use (40 atoms): 19 s on 4 vCPUs (AMD EPYC).", "r²SCAN+rVV10 single point, 2 runs (40 atoms, 32 k-points, spin-polarised): 12 to 14 s each on 16 vCPUs (Intel Xeon).", "r²SCAN+rVV10 relaxation, 4 runs (40 atoms): from 8 s (24 k-points, 9 steps) to 28 s (32 k-points, 12 steps) on 16 vCPUs (Intel Xeon), summing to 65 s.", "r²SCAN+rVV10 single point with band energies, 3 runs (40 atoms, 36 k-points): from 4 s (bands at 41 k-points) to 17 s (bands at 92 k-points) on 16 vCPUs, summing to 30 s.", "Together these used 34 vCPU-minutes."]}}